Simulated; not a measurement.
{"material": "Fm-3m NbN(100) on I4/mmm WSi₂(001)", "family": "joints between two conductors", "design": {"substrate": "WSi2", "film": "NbN", "fit": 1}, "method": "One abrupt interface between two stoichiometric slabs in vacuum, at 0 K, with the film strained to the substrate. Indices are on the axes of each space group's standard setting. Each crystal was relaxed beforehand in r²SCAN+rVV10 in VASP. The learned potential PET-MAD ranked its faces and endings, and with D3 chose the arrangement, and but for magnetic metals and some other magnets set the film's thinning and inner displacements and each slab's far face, which DFT holds as they are. r²SCAN+rVV10 in our DFT code (PAW, 480 eV, dipole correction) relaxed up to 6 Å on each side of the interface, and the same atoms of each slab alone, for up to three pairs of endings. The values are those of the pair with the highest work of separation less the cost of its two cuts, which is the potential's less what the bare slabs gain in DFT.", "check_against_measurements": {"summary": "The works were compared with published values for 30 pairs. The 6 pairs of solid elements, whose values rest on estimated surface energies, were 0.27 J/m² off (root mean square), but the 24 of a metal on a carbide, nitride or boride, mostly measured as liquid drops and then raised by 28% (the median by which the solid metals' calculated surface energies exceed their liquids' measured surface tensions), were 1.3 J/m² too high on average, and their differences hardly beat predicting none (1.15 against 1.26 J/m²). The work functions of 41 faces, nearly all of elements, were 0.31 eV off, and 0.11 eV too low on average. Works between other compounds, and the distance, are unchecked. About a fifth of the library was added after this comparison: most of its magnets, ordered alloys and semimetals, every crystal of over 24 atoms, and those with Pr, Nd or a noble gas.", "properties": {"work of separation": {"bar": "missed, with an error in a change of 1.18 J/m², against a bar of 0.45 and 1.44 for predicting no change", "least_change_taken_as_resolved": "1.45 J/m²"}, "contact potential": {"bar": "missed, with an error in a change of 0.41 eV, against a bar of 0.30 and 0.82 for predicting no change", "least_change_taken_as_resolved": "0.45 eV"}}}, "warnings": ["Nothing tests how far the two crystals would react in time, or whether this interface could be grown. Other faces, endings or oxygen contents can give very different values."], "substrate": {"formula": "WSi2", "space_group": "I4/mmm", "lattice_lengths_A": [3.204, 3.204, 7.795], "face": "(001)", "cells_in_the_ending": 1, "outer_planes_before_relaxing": "Si, W at 1.3 Å, Si at 2.6 Å", "on_the_relaxed_bare_face": "each element's outermost atom lies at a depth of 0.0 Å for Si and 1.2 Å for W", "bare_work_function_eV": 4.57}, "film": {"formula": "NbN", "space_group": "Fm-3m", "lattice_lengths_A": [4.404, 4.404, 4.404], "face": "(100)", "cells_in_the_ending": 1, "outer_planes_before_relaxing": "NbN, NbN at 2.2 Å", "on_the_relaxed_bare_face": "each element's outermost atom lies at a depth of 0.0 Å for N and 0.3 Å for Nb", "note": "The lattice lengths are the unstrained crystal's, and the bare levels the strained film's.", "bare_work_function_eV": 3.19}, "fit": "1 cell of NbN(100) on 1 of WSi₂(001), with [01-1] along [100], in 10.3 Å² and 21 atoms; the film is strained by +2.9% and +2.9% in the plane and −0.8% along its normal", "values": {"work_of_separation_J_per_m2": 3.63, "shortest_distance_across_A": 1.78, "contact_potential_eV": -1.38}, "standard_errors": {}, "definitions": {"work_of_separation_J_per_m2": "The energy to part the interface into two relaxed slabs, with the film still strained.", "shortest_distance_across_A": "The shortest distance between an atom of the substrate and one of the film.", "contact_potential_eV": "The film's work function less the substrate's, on the bare faces that join."}, "search": ["the learned potential PET-MAD, with D3's dispersion, relaxed 32 placings, and has a work of separation of 3.30 J/m² for this one", "WSi₂ ends, before relaxing and in one cell of its face, in Si, W at 1.3 Å, Si at 2.6 Å", "NbN ends, before relaxing and in one cell of its face, in NbN, NbN at 2.2 Å"], "other_endings": [], "bonding": "shortest distance across 1.78 Å (N–Si, the film's atom first); contacts within 1.17 times their covalent radii and 0.7 Å of both atoms' shortest: N–Si 9.7 per nm² at 1.78 Å, Nb–W 9.7 per nm² at 3.21 Å", "structure": {"cell_A": [[3.204, 0.0, 0.0], [0.0, 3.204, 0.0], [0.0, 0.0, 38.4]], "symbols": "Si W Si Si W Si Si W Si Nb N Nb N Nb N Nb N Nb N Nb N", "substrate_atoms": 9, "positions_from_the_learned_potential_A": [[1.61, 1.6, 7.64], [0.0, 3.2, 8.92], [1.61, 1.6, 10.17], [0.0, 3.2, 11.48], [1.6, 1.6, 12.77], [0.0, 3.2, 14.06], [1.61, 1.6, 15.37], [0.0, 3.2, 16.66], [1.6, 1.6, 17.89], [1.62, 1.0, 30.5], [0.02, 2.6, 30.76], [0.02, 2.6, 28.58], [1.62, 1.01, 28.43], [1.61, 0.99, 26.29], [0.01, 2.59, 26.29], [0.01, 3.0, 24.2], [1.61, 1.39, 24.08], [1.61, 1.22, 21.85], [0.01, 2.84, 22.03], [0.0, 0.01, 19.86], [1.61, 1.59, 19.68]], "relaxed_positions_A": [[1.61, 1.6, 7.64], [0.0, 3.2, 8.92], [1.61, 1.6, 10.17], [0.0, 3.2, 11.48], [1.6, 1.6, 12.77], [0.0, 3.2, 14.07], [1.6, 1.6, 15.38], [0.0, 3.21, 16.69], [1.6, 1.6, 17.9], [1.61, 1.01, 30.52], [0.01, 2.61, 30.78], [0.01, 2.61, 28.61], [1.61, 1.02, 28.46], [1.6, 1.0, 26.32], [-0.0, 2.6, 26.32], [0.01, 3.04, 24.23], [1.61, 1.38, 24.08], [1.61, 1.2, 21.89], [0.01, 2.82, 22.08], [0.0, 0.02, 19.9], [1.6, 1.61, 19.68]], "largest_force_eV_per_A": 0.02}, "run_times": ["structure search with the learned potential PET-MAD and D3 (21 atoms): 104 s on 16 vCPUs (AMD EPYC).", "r²SCAN+rVV10 relaxation of a slab in our DFT code, 3 runs (9 to 21 atoms): 27 to 55 s each on 16 vCPUs (AMD EPYC, Intel Xeon).", "r²SCAN+rVV10 single point of a slab in our DFT code, 3 runs (9 to 21 atoms): 7 to 40 s each on 16 vCPUs (AMD EPYC, Intel Xeon)."]}